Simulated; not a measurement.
{"formula": "GaP", "crystal": "GaP", "space_group": "F-43m", "property": "how much a point defect lowers the lattice thermal conductivity", "of": {"defect": "Si on P's site", "site": "4c (0.25, 0.25, 0.25)", "charge": 0, "unpaired_electrons": 1, "masses_amu": {"Si": 28.1, "P": 31.0}, "1e20_per_cm3_as_percent_of_the_atoms": 0.2}, "method": {"programs": "VASP 6.6.1, with our own scripts for the relaxations and force constants", "steps": ["The defect's spin and starting structure were taken from a separate search of ours in VASP, among several structures. By that search's energies in r²SCAN, set against HSE06's band edges, this is its stable charge for Fermi levels from 0 to 0.21 eV above the valence-band top, in a gap of 2.26 eV.", "The aim was to relax it in r²SCAN in supercells of 64 and 216 sites, and in HSE06 and PBEsol in 64, and to take its force constants from moving the nearby atoms by ±0.02 Å, for its scattering of phonons. The runs have a cutoff of 420 eV and one k-point, away from Γ, but for r²SCAN's relaxation in the small supercell, which has 4 symmetric ones."], "sites_in_the_supercells": {"small": 64, "large": 216}}, "no_result": "Relaxed in r²SCAN, in the small supercell with 4 symmetric k-points, its highest filled level lies only 0.04 eV below the lowest empty one of that spin. Its vibrations would then mix those levels, which force constants don't describe.", "structure": {"host": {"cell_in_Å": {"r²SCAN": {"a": 5.467}, "HSE06": {"a": 5.463}, "PBEsol": {"a": 5.474}}, "sites_in_r²SCAN": [["Ga", "4a", 0.0, 0.0, 0.0], ["P", "4c", 0.25, 0.25, 0.25]], "starting_structure": "a measured one from the Crystallography Open Database"}}, "run_times": ["r²SCAN relaxation in VASP (64 atoms): 507 s on 32 vCPUs (AMD EPYC)."]}